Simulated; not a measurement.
{"material": "amorphous Mg₀.₈Zr₀.₂O₁.₂ on 4H-SiC", "family": "amorphous insulators on GaN and silicon carbide", "design": {"channel": "4H-SiC", "host": "Mg", "guest": "Zr", "share": 0.2, "nitrogen": 0}, "what": "one cell of amorphous Mg₀.₈Zr₀.₂O₁.₂", "formula": "Mg44Zr11O66", "method": "Quenched from the melt with the learned potential PET-MAD, which also gave the vibrations, and relaxed with its cell in r²SCAN (our DFT code). The gap with vibrations is from one snapshot, so its difference from the gap at rest is noisy. A gap is at Γ. It passes over one filled level for every 20 anions, and up to as many empty ones that are spread over fewer than ten atoms. The optical permittivity is from r²SCAN in VASP.", "check_against_measurements": {"summary": "Barriers for holes were compared with 18 photoemission values from three groups, mostly of simple oxides on GaN. A change of insulator within one group's values was 0.63 eV off, against 1.03 eV for predicting no change, but among the metal oxides alone it was hardly better than predicting no change. Barriers for electrons failed the same check (1.6 eV off, no better than no change), and oxynitrides, the interface's own dipole and the other properties are unchecked.", "properties": {"barrier for holes": {"bar": "missed, with an error in a change of 0.63 eV, where 0.5 was allowed and predicting no change gives 1.03", "least_change_taken_as_resolved": "0.65 eV"}}, "failed": {"barrier for electrons": "an error in a change of 1.63 eV, against a bar of 0.50 and 1.60 for predicting no change"}}, "caveats": ["The hybrid's gaps of these glasses can miss those of real films by about 2 eV either way. Silica's is 9.9 eV against a measured 8.9 (Afanas'ev and Stesmans, 2000), and MgO's barriers on GaN are 2.3 eV for holes and 0.1 for electrons, against a measured 1.2 and 2.8 (Supardan and colleagues, 2019)."], "caution": "Some of these results are doubtful; see the notes after them.", "quench_ps": 14.4, "partly_crystallised": false, "density_g_cm3": 3.588, "optical_permittivity_zz": 3.281, "gap_ev": {"r2scan": 3.956, "hse06": 4.931, "dielectric_dependent_pbe0": 6.177, "dielectric_dependent_pbe0_with_vibrations": 5.896}, "cations": {"Mg": {"anions_around": 4.636, "median_bond_angstrom": 2.023}, "Zr": {"anions_around": 6.0, "median_bond_angstrom": 2.103}}, "largest_force_left_ev_angstrom": 0.022, "structure_from_learned_potential": {"lattice_angstrom": [[11.329, 0.0, 0.0], [0.0, 11.329, 0.0], [0.0, 0.0, 11.329]], "sites_fractional": [["O", 0.4916, 0.6178, 0.6535], ["Mg", 0.315, 0.3787, 0.5825], ["O", 0.7173, 0.9345, 0.9381], ["O", 0.9788, 0.2501, 0.7143], ["Mg", 0.5007, 0.4099, 0.3165], ["O", 0.5213, 0.6983, 0.9993], ["Mg", 0.8583, 0.6829, 0.3347], ["Zr", 0.6547, 0.3882, 0.9619], ["O", 0.9474, 0.9418, 0.0246], ["Mg", 0.9013, 0.006, 0.3142], ["Zr", 0.9724, 0.276, 0.3463], ["O", 0.2813, 0.6173, 0.8279], ["O", 0.808, 0.2684, 0.2775], ["Zr", 0.2161, 0.8695, 0.4734], ["O", 0.7427, 0.5463, 0.9108], ["O", 0.8716, 0.0614, 0.4747], ["O", 0.2237, 0.5003, 0.2993], ["O", 0.8048, 0.7498, 0.7401], ["Mg", 0.9484, 0.8116, 0.9028], ["Mg", 0.253, 0.3403, 0.3309], ["O", 0.6441, 0.2089, 0.0126], ["O", 0.6434, 0.9044, 0.6055], ["O", 0.7798, 0.0877, 0.747], ["O", 0.4362, 0.3523, 0.7089], ["O", 0.3804, 0.8158, 0.2352], ["Mg", 0.9754, 0.3533, 0.0487], ["Mg", 0.6004, 0.0405, 0.2341], ["Zr", 0.1477, 0.9125, 0.7552], ["Mg", 0.4719, 0.1525, 0.4384], ["Mg", 0.2524, 0.8504, 0.125], ["Zr", 0.7902, 0.8735, 0.1151], ["Mg", 0.9328, 0.0832, 0.6396], ["O", 0.2912, 0.2335, 0.1977], ["Mg", 0.8625, 0.0325, 0.901], ["Mg", 0.8404, 0.2445, 0.8134], ["Zr", 0.1944, 0.0869, 0.2702], ["O", 0.6895, 0.3263, 0.7911], ["Mg", 0.6783, 0.7131, 0.914], ["O", 0.1311, 0.9087, 0.3219], ["Mg", 0.2292, 0.1341, 0.5338], ["O", 0.495, 0.0242, 0.0897], ["O", 0.5674, 0.0011, 0.3936], ["O", 0.8926, 0.8384, 0.2612], ["Mg", 0.1461, 0.5729, 0.4366], ["O", 0.1037, 0.7609, 0.8546], ["Mg", 0.4896, 0.8423, 0.1014], ["O", 0.5137, 0.4808, 0.8961], ["Mg", 0.161, 0.6238, 0.9773], ["O", 0.0198, 0.6336, 0.3332], ["Mg", 0.3334, 0.0346, 0.9891], ["Mg", 0.6809, 0.2607, 0.3934], ["Zr", 0.257, 0.3158, 0.0359], ["O", 0.1855, 0.4945, 0.5867], ["O", 0.9755, 0.9598, 0.7788], ["O", 0.5679, 0.8001, 0.7821], ["Mg", 0.3133, 0.6485, 0.2622], ["Mg", 0.9361, 0.7168, 0.6149], ["O", 0.6301, 0.1836, 0.535], ["O", 0.3498, 0.8555, 0.9796], ["O", 0.2983, 0.4886, 0.0327], ["O", 0.2247, 0.0686, 0.834], ["O", 0.033, 0.3684, 0.2173], ["O", 0.021, 0.5265, 0.032], ["Mg", 0.1462, 0.6258, 0.7089], ["Mg", 0.0324, 0.4008, 0.6246], ["O", 0.1434, 0.2213, 0.4023], ["O", 0.0142, 0.1149, 0.2373], ["O", 0.3338, 0.864, 0.7434], ["Mg", 0.4672, 0.5391, 0.0723], ["Zr", 0.6515, 0.7047, 0.6025], ["O", 0.8061, 0.3901, 0.0703], ["Mg", 0.4861, 0.8587, 0.3673], ["Mg", 0.4099, 0.6753, 0.5158], ["Mg", 0.7854, 0.4895, 0.4972], ["O", 0.3008, 0.0391, 0.4021], ["O", 0.8312, 0.7357, 0.005], ["O", 0.8103, 0.6752, 0.498], ["O", 0.1025, 0.2429, 0.9999], ["Zr", 0.4695, 0.9471, 0.6583], ["O", 0.1685, 0.7027, 0.1391], ["O", 0.6621, 0.4322, 0.3865], ["Mg", 0.7305, 0.4268, 0.2247], ["Mg", 0.8483, 0.5707, 0.0541], ["O", 0.109, 0.7732, 0.6077], ["Mg", 0.0366, 0.0869, 0.0601], ["Mg", 0.571, 0.4637, 0.7213], ["O", 0.6339, 0.8277, 0.1987], ["O", 0.8923, 0.185, 0.9721], ["O", 0.5629, 0.3991, 0.1245], ["Mg", 0.8284, 0.5669, 0.7676], ["O", 0.4674, 0.572, 0.2465], ["O", 0.222, 0.2467, 0.6572], ["O", 0.7092, 0.5344, 0.6467], ["O", 0.1428, 0.9959, 0.5918], ["O", 0.7692, 0.0399, 0.1891], ["O", 0.9806, 0.5601, 0.6945], ["O", 0.9306, 0.3892, 0.4797], ["O", 0.3946, 0.1009, 0.6081], ["Mg", 0.3532, 0.464, 0.8443], ["Mg", 0.6116, 0.6619, 0.2741], ["Mg", 0.5946, 0.0584, 0.9503], ["Mg", 0.4992, 0.2207, 0.1183], ["O", 0.5167, 0.0791, 0.7936], ["O", 0.3878, 0.207, 0.9715], ["O", 0.5522, 0.2112, 0.2833], ["O", 0.7662, 0.5967, 0.218], ["O", 0.5682, 0.7139, 0.4402], ["O", 0.3893, 0.3292, 0.4341], ["O", 0.2468, 0.3343, 0.8533], ["Mg", 0.0533, 0.7776, 0.2458], ["Mg", 0.7855, 0.1984, 0.1143], ["O", 0.2636, 0.6988, 0.4288], ["Zr", 0.3602, 0.2012, 0.7705], ["Mg", 0.7215, 0.9102, 0.7609], ["Mg", 0.701, 0.028, 0.4983], ["Mg", 0.118, 0.2229, 0.8128], ["Mg", 0.0867, 0.535, 0.1997], ["Zr", 0.4113, 0.7401, 0.8567], ["Mg", 0.6358, 0.1857, 0.7029], ["O", 0.2021, 0.0161, 0.1039], ["O", 0.3948, 0.8561, 0.5212]]}, "structure_after_r2scan": {"lattice_angstrom": [[11.42, 0.077, 0.031], [0.077, 11.298, -0.0], [0.031, -0.0, 11.223]], "sites_fractional": [["O", 0.4891, 0.6209, 0.6558], ["Mg", 0.314, 0.3793, 0.5834], ["O", 0.7157, 0.9346, 0.9405], ["O", 0.9792, 0.2502, 0.714], ["Mg", 0.5016, 0.4091, 0.3174], ["O", 0.5218, 0.6976, 0.9997], ["Mg", 0.8582, 0.6833, 0.3371], ["Zr", 0.6553, 0.3897, 0.9625], ["O", 0.9451, 0.939, 0.0265], ["Mg", 0.9023, 0.0067, 0.3139], ["Zr", 0.9733, 0.2778, 0.3456], ["O", 0.2831, 0.6173, 0.8271], ["O", 0.8096, 0.2692, 0.2789], ["Zr", 0.2165, 0.8694, 0.4702], ["O", 0.7425, 0.547, 0.9128], ["O", 0.8702, 0.0594, 0.4761], ["O", 0.2231, 0.4993, 0.2985], ["O", 0.8138, 0.7545, 0.7485], ["Mg", 0.9446, 0.8083, 0.8986], ["Mg", 0.2539, 0.3392, 0.3315], ["O", 0.6439, 0.2094, 0.0121], ["O", 0.6448, 0.9038, 0.6048], ["O", 0.78, 0.0866, 0.7481], ["O", 0.436, 0.3521, 0.7092], ["O", 0.3775, 0.8158, 0.2341], ["Mg", 0.9754, 0.3521, 0.0477], ["Mg", 0.5995, 0.0411, 0.2349], ["Zr", 0.15, 0.9109, 0.7558], ["Mg", 0.4734, 0.1565, 0.4393], ["Mg", 0.2518, 0.8486, 0.1208], ["Zr", 0.788, 0.8735, 0.1172], ["Mg", 0.9337, 0.0818, 0.6403], ["O", 0.2921, 0.2318, 0.1968], ["Mg", 0.8616, 0.0312, 0.902], ["Mg", 0.8411, 0.2439, 0.8129], ["Zr", 0.1917, 0.0865, 0.2682], ["O", 0.6904, 0.3269, 0.7907], ["Mg", 0.6792, 0.7139, 0.9169], ["O", 0.1266, 0.909, 0.3212], ["Mg", 0.2295, 0.1329, 0.5329], ["O", 0.4942, 0.0255, 0.09], ["O", 0.5642, 0.0021, 0.3962], ["O", 0.8901, 0.8383, 0.2634], ["Mg", 0.1456, 0.5744, 0.4363], ["O", 0.1027, 0.7599, 0.8544], ["Mg", 0.4877, 0.843, 0.0999], ["O", 0.5138, 0.4818, 0.896], ["Mg", 0.1608, 0.6248, 0.9749], ["O", 0.0194, 0.6347, 0.3323], ["Mg", 0.3337, 0.0341, 0.9877], ["Mg", 0.6826, 0.2611, 0.395], ["Zr", 0.2536, 0.3153, 0.0354], ["O", 0.1842, 0.494, 0.5862], ["O", 0.9819, 0.9661, 0.7813], ["O", 0.5743, 0.7948, 0.7808], ["Mg", 0.3114, 0.6478, 0.2612], ["Mg", 0.9382, 0.7179, 0.6176], ["O", 0.6304, 0.1832, 0.5361], ["O", 0.3516, 0.8545, 0.9763], ["O", 0.2994, 0.4868, 0.0336], ["O", 0.2282, 0.0688, 0.8328], ["O", 0.0339, 0.3692, 0.2155], ["O", 0.0216, 0.5258, 0.0295], ["Mg", 0.1466, 0.6251, 0.7091], ["Mg", 0.0334, 0.4007, 0.6246], ["O", 0.1425, 0.2219, 0.4017], ["O", 0.0126, 0.116, 0.2365], ["O", 0.3387, 0.8637, 0.7417], ["Mg", 0.4658, 0.5394, 0.0731], ["Zr", 0.6495, 0.7064, 0.6033], ["O", 0.8068, 0.3895, 0.0703], ["Mg", 0.4871, 0.859, 0.3632], ["Mg", 0.4104, 0.675, 0.5134], ["Mg", 0.7849, 0.4909, 0.4992], ["O", 0.2973, 0.0361, 0.3987], ["O", 0.8311, 0.7347, 0.0091], ["O", 0.8105, 0.6772, 0.5023], ["O", 0.1022, 0.2405, 0.999], ["Zr", 0.4692, 0.948, 0.6524], ["O", 0.1686, 0.7018, 0.138], ["O", 0.6612, 0.4332, 0.3898], ["Mg", 0.7311, 0.4268, 0.2265], ["Mg", 0.849, 0.5693, 0.0558], ["O", 0.1098, 0.7733, 0.6082], ["Mg", 0.0354, 0.0847, 0.0575], ["Mg", 0.5697, 0.4639, 0.7206], ["O", 0.6301, 0.8295, 0.2012], ["O", 0.8925, 0.1836, 0.973], ["O", 0.5653, 0.4014, 0.1262], ["Mg", 0.8291, 0.5688, 0.7692], ["O", 0.4663, 0.5727, 0.2496], ["O", 0.2224, 0.2474, 0.6557], ["O", 0.7085, 0.5372, 0.6503], ["O", 0.1455, 0.9949, 0.5917], ["O", 0.7674, 0.0409, 0.1916], ["O", 0.9811, 0.56, 0.6962], ["O", 0.9298, 0.3904, 0.4805], ["O", 0.3948, 0.102, 0.6039], ["Mg", 0.3541, 0.4623, 0.8459], ["Mg", 0.6108, 0.6605, 0.2735], ["Mg", 0.5932, 0.06, 0.9503], ["Mg", 0.4973, 0.2217, 0.1177], ["O", 0.5173, 0.0779, 0.7913], ["O", 0.3873, 0.208, 0.9698], ["O", 0.5545, 0.2139, 0.2833], ["O", 0.7666, 0.5961, 0.2209], ["O", 0.5691, 0.713, 0.4411], ["O", 0.3892, 0.3286, 0.4343], ["O", 0.2451, 0.3349, 0.8526], ["Mg", 0.0507, 0.7787, 0.2432], ["Mg", 0.7847, 0.1986, 0.1149], ["O", 0.2634, 0.6972, 0.4291], ["Zr", 0.3594, 0.2004, 0.7695], ["Mg", 0.719, 0.9105, 0.7622], ["Mg", 0.7009, 0.0273, 0.4972], ["Mg", 0.1185, 0.2213, 0.8114], ["Mg", 0.0879, 0.5352, 0.1984], ["Zr", 0.4159, 0.7359, 0.8517], ["Mg", 0.6363, 0.1856, 0.7049], ["O", 0.2007, 0.0149, 0.1011], ["O", 0.395, 0.8556, 0.5173]]}, "notes_on_the_results": {"known_limit": "Against 12 measured cases on GaN and SiC, ten of this method's conduction edges were within about 0.8 eV, as often high as low. MgO's was about 3 eV too low, and that of an oxide of Al and Ti 1.5 eV too high. So a change in the barrier for electrons between insulators was no better than predicting none. "}, "run_times": ["r²SCAN and HSE06 on the channel's crystal in our DFT code (8 atoms): 8 s on 16 vCPUs (Intel Xeon).", "melt, quench and vibrations of the glass with PET-MAD, 6 runs (121 atoms): 2,193 to 2,512 s each on 4 vCPUs (AMD EPYC).", "r²SCAN relaxation of the glass in our DFT code, 6 runs (121 atoms): 112 to 251 s each on 16 vCPUs (AMD EPYC, Intel Xeon).", "levels of the glass in our DFT code, once with HSE06 and twice with dielectric-dependent PBE0, 6 runs (121 atoms): 283 to 977 s each on 16 vCPUs (AMD EPYC, Intel Xeon).", "melt and quench of the insulator on the channel with PET-MAD, 10 runs (290 atoms): 828 to 1,618 s each on 16 vCPUs (AMD EPYC, Intel Xeon).", "r²SCAN relaxation of the stack in our DFT code, 10 runs (386 atoms): 156 to 354 s each on 16 vCPUs (AMD EPYC, Intel Xeon)."]}